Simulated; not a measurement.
{"formula": "Cs2NaPO4", "space_group": "P2_1/m", "property": "refractive index and optical absorption", "method": {"name": "r²SCAN by independent particles, moved to HSE06's gap, without excitons, local fields, phonons or spin–orbit coupling", "program": "dft", "known_error": "In our tests on 54 crystals with direct gaps over 1.2 eV, it missed the refractive index measured below the gap by 3% on average, while Abbe numbers were about a quarter too high, and absorption near the edge was often only half the measured."}, "notes": ["The onsets share the error of HSE06's gap. In our tests on 19 crystals other than halides to which it gave over 6 eV, HSE06 missed the measured gap, mostly an edge of absorption, by 0.65 eV on average, and was usually too narrow.", "The remaining notes are on the crystal's structure and ground state.", "The gap in r²SCAN is typically 20 to 30% too narrow, by our tests."], "structure": {"cell": {"a": 5.916, "b": 6.018, "c": 8.132, "beta": 92.2}, "sites": [["Cs", "2e", 0.1586, 0.25, 0.19], ["Cs", "2e", 0.7021, 0.25, 0.4949], ["Na", "2e", 0.6396, 0.25, 0.9774], ["P", "2e", 0.2108, 0.25, 0.767], ["O", "2e", 0.2021, 0.25, 0.5769], ["O", "2e", 0.9666, 0.25, 0.8305], ["O", "4f", 0.3399, 0.0412, 0.8335]], "relaxed_in": "r²SCAN", "starting_structure": "a guess, made by putting other elements into another crystal's structure, and relaxing or resizing it with learned potentials"}, "values": {"refractive_index_at_long_wavelengths": 1.64, "electronic_permittivity": 2.7, "refractive_index_at_589_nm": 1.66, "birefringence_at_long_wavelengths": 0.007, "birefringence_at_589_nm": 0.008, "abbe_number": 62, "onset_of_direct_absorption_at_1_per_μm_eV": 6.87, "onset_above_band_gap_eV": 0.66, "onset_of_direct_absorption_at_10_per_μm_eV": 7.23, "direct_absorption_at_589_nm_per_μm": 0, "efficiency_of_an_ideal_solar_cell_0.5_μm_thick_by_direct_absorption_percent": 0.0}, "ground_state": {"method": "r²SCAN", "program": "dft", "energy_above_hull_meV_per_atom": 0, "magnetic_order": "none"}, "notes_on_the_results": {"notes": ["Every transition is moved up by 0.90 eV, which makes the least direct gap 6.22 eV, as in HSE06. That is also its band gap.", "The transition across r²SCAN's least direct gap, at Γ, is weak: its Kane energy 2|p|²/m is 0.01 eV, as a mean over polarisations. That is summed over the 2 transitions within about 0.03 eV of the lowest. The first transition at that point whose mean Kane energy is 1 eV or more lies 1.37 eV higher.", "Direct absorption that is under 1 per μm, but can still matter in a thick piece, begins at the least direct gap of 6.22 eV.", "Some polarisation reaches 1 per μm at 6.81 eV, and at 6.94 eV all of them do, a spread of 0.14 eV. The first polarisation lies at 22° from c and the last at 3° from a, 73° apart.", "Up to 13 eV, the mean ε₂, smoothed by 0.1 eV, has peaks of 2.7 at 8.8 eV and 2.3 at 12.4 eV."]}, "run_times": {"this_property": ["HSE06 single point with band energies (16 atoms, 24 k-points, bands at 5 k-points): 20 s on 16 vCPUs (Intel Xeon).", "r²SCAN single point with independent-particle optics (16 atoms, 60 k-points, 114 bands, k·p interpolation between the k-points): 96 s on 4 vCPUs (Intel Xeon).", "r²SCAN single point with independent-particle optics (16 atoms, 60 k-points, 1 k-point for the optics, 35 empty bands): 36 s on 4 vCPUs (Intel Xeon).", "Together these used 14 vCPU-minutes."]}}